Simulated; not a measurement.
{"material": "Au₉In₄ with Sb on 3 of 16 In sites", "family": "alloyed compounds of solder joints and wire bonds", "design": {"compound": "Au9In4", "pad_additive": "none", "pad_percent": 30, "solder_additive": "Sb", "solder_percent": 20}, "formula": "Au36In13Sb3", "started_from": "a measured structure of the plain compound (Journal of the Less Common Metals, 1975; Crystallography Open Database 1510591)", "space_group_of_that_start": "P-43m", "method": "r²SCAN, at 0 K, with the cell and atoms relaxed and without spin–orbit coupling", "check_against_measurements": {"summary": "For plain compounds the change of volume passed its check against diffraction, where differences between two missed by 1.6 percentage points (root mean square, 106 crystals), or 2.1 for those of Fe and Co (19). So did an additive's effect on it in alloys without Fe or Co, missing by 0.8 in 10 series. The heat was compared with calorimetry on 52 crystals, and on 11 additions, whose effects it missed by 3.7 kJ for each mole of atoms, against a bar of 2.5, and the energy above rivals is unchecked.", "properties": {"change of volume": {"bar": "missed, with an error in an additive's effect of 1.01 percentage points in alloys with Fe or Co, the only ones that missed, against a bar of 1 and 1.7 for predicting no change", "least_change_taken_as_resolved": "2.2 percentage points"}, "heat of reaction": {"bar": "missed, with an error in a change of 11 kJ for each mole of atoms, against a bar of 8 and 27 for predicting no change", "least_change_taken_as_resolved": "11.1 kJ/mol of atoms"}}}, "warnings": "The compound is in the lowest of the ordered structures that were tried, which isn't always the one that is known, and it may form only when hot or under pressure. Most measured compounds of Cu, Ni, Fe and Co give out more heat than is calculated, so a positive heat needn't mean that one doesn't form. The rivals are the elements and a list of binary compounds, calculated in the same way, with no solid solutions or ternary compounds. Phonons aren't tested.", "volume_change_on_forming_from_the_solid_elements_percent": -1.84, "heat_of_formation_kJ_per_mole_of_atoms": -10.68, "energy_above_its_rivals_kJ_per_mole_of_atoms": 3.51, "rivals_lowest_mixture_by_shares_of_the_atoms": {"Au10In3": 0.347, "Au7In3": 0.566, "AuSb2": 0.087}, "largest_move_of_an_atom_on_relaxing_angstrom": 1.88, "largest_strain_of_the_cells_shape_percent": 7.0, "passes_the_test_of_stability": false, "test_of_stability": "On relaxing, no atom moves by over 0.6 Å and the cell's shape strains by at most 12%. The crystal also lies at most 5 kJ for each mole of atoms above its rivals, or, if the compound without additives already lies above its own rivals, at most 5 kJ more than that.", "volume_cubic_angstrom_per_atom": 20.154, "density_g_per_cm3": 14.179, "structure_before_relaxing": {"cell_angstrom": [[7.1331, -7.1331, 0.0], [7.1331, 7.1331, 0.0], [0.0, 0.0, 10.0877]], "symbols": ["Au", "Au", "Au", "Au", "Au", "Au", "Au", "Au", "Au", "Au", "Au", "Au", "Au", "Au", "Au", "Au", "Au", "Au", "Au", "Au", "Au", "Au", "Au", "Au", "Au", "Au", "Au", "Au", "Au", "Au", "Au", "Au", "Au", "Au", "Au", "Au", "In", "In", "In", "In", "In", "In", "In", "Sb", "In", "In", "In", "Sb", "Sb", "In", "In", "In"], "fractional_positions": [[0.899, 0.101, 0.101], [0.101, 0.101, 0.899], [0.101, 0.899, 0.101], [0.899, 0.899, 0.899], [0.665, 0.335, 0.335], [0.335, 0.335, 0.665], [0.335, 0.665, 0.335], [0.665, 0.665, 0.665], [0.176, 0.824, 0.824], [0.824, 0.824, 0.176], [0.824, 0.176, 0.824], [0.176, 0.176, 0.176], [0.0, 0.361, 0.0], [0.361, -0.0, 0.0], [0.0, 0.639, 0.0], [0.639, -0.0, 0.0], [0.0, 0.0, 0.639], [0.0, 0.0, 0.361], [0.5, 0.134, 0.5], [0.134, 0.5, 0.5], [0.5, 0.866, 0.5], [0.866, 0.5, 0.5], [0.5, 0.5, 0.866], [0.5, 0.5, 0.134], [0.814, 0.186, 0.538], [0.186, 0.186, 0.462], [0.186, 0.814, 0.538], [0.814, 0.814, 0.462], [0.814, 0.538, 0.186], [0.814, 0.462, 0.814], [0.186, 0.538, 0.814], [0.186, 0.462, 0.186], [0.462, 0.186, 0.186], [0.538, 0.814, 0.186], [0.462, 0.814, 0.814], [0.538, 0.186, 0.814], [0.387, 0.613, 0.613], [0.613, 0.613, 0.387], [0.613, 0.387, 0.613], [0.387, 0.387, 0.387], [0.693, 0.307, 0.046], [0.307, 0.307, 0.954], [0.307, 0.693, 0.046], [0.693, 0.693, 0.954], [0.693, 0.046, 0.307], [0.693, 0.954, 0.693], [0.307, 0.046, 0.693], [0.307, 0.954, 0.307], [0.954, 0.307, 0.307], [0.046, 0.693, 0.307], [0.954, 0.693, 0.693], [0.046, 0.307, 0.693]]}, "structure_after_relaxing": {"cell_angstrom": [[7.4166, -6.6776, 0.1036], [7.4166, 6.6776, 0.1036], [0.1336, -0.0, 10.5825]], "symbols": ["Au", "Au", "Au", "Au", "Au", "Au", "Au", "Au", "Au", "Au", "Au", "Au", "Au", "Au", "Au", "Au", "Au", "Au", "Au", "Au", "Au", "Au", "Au", "Au", "Au", "Au", "Au", "Au", "Au", "Au", "Au", "Au", "Au", "Au", "Au", "Au", "In", "In", "In", "In", "In", "In", "In", "Sb", "In", "In", "In", "Sb", "Sb", "In", "In", "In"], "fractional_positions": [[0.87949, 0.12242, 0.12185], [0.09359, 0.09359, 0.9428], [0.12242, 0.87949, 0.12185], [0.89653, 0.89653, 0.95168], [0.67654, 0.31324, 0.25586], [0.36836, 0.36836, 0.62085], [0.31324, 0.67654, 0.25586], [0.63883, 0.63883, 0.55708], [0.2423, 0.85119, 0.77257], [0.75552, 0.75552, 0.32789], [0.85119, 0.2423, 0.77257], [0.13191, 0.13191, 0.23389], [-0.00049, 0.38374, -0.06445], [0.38374, -0.00049, -0.06445], [0.06563, 0.63773, 0.01242], [0.63773, 0.06563, 0.01242], [-0.00577, -0.00577, 0.71975], [-0.04674, -0.04674, 0.34134], [0.54442, 0.18807, 0.4621], [0.18807, 0.54442, 0.4621], [0.54499, 0.91438, 0.54203], [0.91438, 0.54499, 0.54203], [0.49307, 0.49307, 0.89845], [0.41837, 0.41837, 0.15359], [0.82018, 0.129, 0.52712], [0.11958, 0.11958, 0.51287], [0.129, 0.82018, 0.52712], [0.83638, 0.83638, 0.56508], [0.8394, 0.52137, 0.15938], [0.76686, 0.53625, 0.79604], [0.2273, 0.52113, 0.81212], [0.12485, 0.41542, 0.18027], [0.41542, 0.12485, 0.18027], [0.52137, 0.8394, 0.15938], [0.53625, 0.76686, 0.79604], [0.52113, 0.2273, 0.81212], [0.37073, 0.65847, 0.60984], [0.57245, 0.57245, 0.31228], [0.65847, 0.37073, 0.60984], [0.30139, 0.30139, 0.36933], [0.71628, 0.33711, -0.00363], [0.28036, 0.28036, 0.97384], [0.33711, 0.71628, -0.00363], [0.71828, 0.71828, 0.99916], [0.6788, 0.02411, 0.28308], [0.69892, 0.99143, 0.75696], [0.34612, 0.08276, 0.66706], [0.3279, 0.92971, 0.36984], [0.92971, 0.3279, 0.36984], [0.02411, 0.6788, 0.28308], [0.99143, 0.69892, 0.75696], [0.08276, 0.34612, 0.66706]]}, "additives_sites": "One ordered arrangement, the lowest that the learned potential PET-MAD found on relaxing candidates. It also gave the starting volume.", "unused_percentage": "Where the design's additive is \"none\", nothing is added, and the percentage beside it has no effect.", "run_times": ["search of arrangements with the learned potential PET-MAD (52 atoms): 190 s on 16 vCPUs (AMD EPYC).", "r²SCAN relaxation of the cell (52 atoms): 4,919 s on 16 vCPUs (Intel Xeon).", "r²SCAN relaxation of the cell, 6 runs (52 atoms): 4,219 to 4,976 s each on 60 vCPUs (AMD EPYC).", "r²SCAN bands in the DFT code (52 atoms): 344 s on 60 vCPUs (AMD EPYC)."]}